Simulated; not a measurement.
{"formula": "Bi3Te2S", "space_group": "P-3m1", "property": "a calculation that gave no result", "of": {"calculation": "a search for hops in a learned potential", "settings": {"ion": "S", "by": "interstitial"}}, "method": {"name": "a search for hops in a learned potential, for the crystal as relaxed in r²SCAN+rVV10", "program": "UPET 0.3.1, and the DFT code"}, "notes": ["The remaining notes are on the crystal's structure and ground state.", "The ground state's two gaps alone don't show whether spin–orbit coupling has inverted the bands."], "caution": "The crystal's structure or ground state is in some doubt; see the notes after the results.", "structure": {"cell": {"a": 4.317, "c": 24.045}, "sites": [["Bi", "2c", 0, 0, 0.1038], ["Bi", "2d", "1/3", "2/3", 0.2764], ["Bi", "2d", "1/3", "2/3", 0.5354], ["Te", "2c", 0, 0, 0.3502], ["Te", "2d", "1/3", "2/3", 0.8092], ["S", "2d", "1/3", "2/3", 0.0529]], "relaxed_in": "r²SCAN+rVV10", "starting_structure": "a calculated one from the Materials Project"}, "ground_state": {"method": "r²SCAN+rVV10", "program": "dft", "energy_above_hull_meV_per_atom": 53, "magnetic_order": "none"}, "notes_on_the_results": {"notes": ["No barrier is given for interstitial S, since the search in the learned potential failed to reach the saddle of a hop that may decide the barrier, and a second search, in PET-OMat, gave no sound path either. So DFT had no sound path to calculate. The search ran in the learned potential PET-MAD, in a supercell of 108 atoms that repeats every 13.0 Å, with the crystal's lattice held. The interstitial and its saddles were then relaxed again in a cell of 324 atoms (22.4 Å), whose energies are given. The interstitial can rest in several forms. Form A is a pair of S atoms 2.03 Å apart that share one S site. Form B, which is 0.04 eV higher, is at (0.10, 0.55, 0.45), with 2 Bi at 2.52 to 2.59 Å, 2 more Bi at 3.23 Å and 2 Te at 3.38 Å. Form C, which is 0.33 eV higher, is at (0.67, 0.33, 0.41), with 1 Bi at 2.44 Å and 3 Te at 3.07 Å (1 atom of Bi has moved 1.2 Å). Form D, which is 0.23 eV higher, is at (0.61, 0.30, 0.22), with 3 Bi at 2.73 to 2.95 Å and 1 Te at 2.78 Å (3 atoms of Bi and Te have moved up to 2.1 Å). Energies are counted from the interstitial's lowest form. The interstitial's lowest hops are one from form A to form A, in which 2 atoms move together, by 1.33 and 0.99 Å, with its saddle at 0.03 eV; one from form A to form A, of 0.91 Å along a, at 0.04 eV; one from form A to form A, in which 2 atoms move together, by 0.80 and 0.80 Å, at 0.04 eV; one from form A to form A, in which the interstitial only turns in place, 2 atoms moving by 1.49 and 1.22 Å, at 0.23 eV; one from form B to form B, of 1.49 Å along a, at 0.27 eV. Of 40 candidate hops, 15 were followed to a saddle. As the potential relaxes them, without DFT, the hops that it followed to a saddle cross the crystal in the ab plane at 0.31 eV, which is at best an upper limit. That figure doesn't count as a value. Halfway along, and roughly relaxed by the potential in the smaller cell, one hop whose saddle wasn't reached lies at 0.18 eV. The search broke down there, so that is no result. Its band had its highest image at 3.04 eV when given up, which is no result either. The search was then repeated with PET-OMat as the potential. As the potential relaxes them, without DFT, the hops that it followed to a saddle cross the crystal in the ab plane at 0.40 eV, which is at best an upper limit. That figure doesn't count as a value. Halfway along, and roughly relaxed by the potential in the smaller cell, one hop whose saddle wasn't reached lies at 0.21 eV (though its saddle is probably over 0.28). The search broke down there, so that is no result. Its band had its highest image at 0.47 eV when given up, which is no result either. Every barrier, place, length and energy here, but the perfect crystal's, comes from structures that the learned potential relaxed and DFT didn't. Fixed settings of the search for hops, unless a run says otherwise: BFGS relaxes the defect's forms to 0.015 eV/Å or for 150 steps, whichever comes first. Each hop is first relaxed halfway along, in up to 5 of the roomiest ways past the atoms in between. Only hops that may bear on a barrier, and a few more, get a band, by one of those ways. Another way gets one only if its middle lies below that band's top, so a lower way can be missed. A band starts with 5 to 9 images between its ends, and has springs of 1 eV/Å² and the improved tangent. FIRE moves it to 0.3 eV/Å or for 25 steps, and then, with its top image climbing and looser limits for the others, to 0.04 eV/Å or for 80 steps. A band that passes a resting place is split there. A top image that hasn't settled is then moved on its own, by BFGS. A hop is given up if its ends relax to other places, if over 0.12 eV/Å is left on its top image, or if an atom jumps over 2.2 Å between images. In a larger cell BFGS relaxes each form and saddle to 0.01 eV/Å or for 110 steps, with a saddle kept from moving along its band. Any band still running 120 minutes into the search is stopped, and so is any relaxation at 180 minutes. Within one search, any second potential only recalculates the energies, with no atom moved, and its figures aren't given here.", "The remaining notes are on the crystal's structure and ground state.", "Another structure of this formula, one built by analogy with a form of Bi₃Te₂Se, in space group P-3m1 too but with its atoms arranged differently, lies 48 meV per atom below the crystal.", "The ground state's bands, in r²SCAN+rVV10, touch or overlap only slightly, and that functional can close a real gap."]}, "run_times": {"this_calculation": ["The learned potential PET-MAD, relaxations and nudged elastic bands for an interstitial's hops, then single points of the smaller cell in PET-OMat (109 atoms, at least 15 paths, minima and saddles relaxed again with 325 atoms): 74 min on 16 vCPUs (AMD EPYC).", "The learned potential PET-OMat, relaxations and nudged elastic bands for an interstitial's hops, then single points of the smaller cell in PET-MAD (109 atoms, at least 7 paths, minima and saddles relaxed again with 325 atoms): 19 min on 16 vCPUs (AMD EPYC).", "Together these used 25 vCPU-hours."]}}